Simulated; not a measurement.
{"formula": "Y2NbCo2", "space_group": "Immm", "property": "orbital make-up of the electronic states", "method": {"name": "r²SCAN, with Löwdin's projections of the states", "program": "our DFT code", "known_error": "In our tests on 61 crystals, our DFT code and VASP agreed within 0.05 eV on a centre and 1 point on a share nine times in ten, but another choice of orbitals often changes a share by 10 to 60% of itself, and typically moves a centre by 0.1 eV, or by 0.3 for an early metal's d and 0.7 for a metal's p."}, "notes": ["Our DFT code projects the states on free atoms' orbitals, made orthogonal by Löwdin's method, and our own script averages over energy, so counts and shares are approximate.", "A shell's centre is the mean energy of the middle 80% of its filled states, over all its element's atoms, and its marks are the means around their 10% and 90% points. Its count includes its share of the bonds, so a formally empty shell has one too.", "Energies are from the Fermi level, and states are counted down to −12 eV, or −17 for Y 4d and Nb 4d. A shell may have gaps between its marks, so its centre is a mean and needn't be a level. Weight in a distant band can pull a mark far out, and the centre too.", "Densities of states are of both spins, and are converged to about 5%, except beside narrow peaks and in dips. Those at the Fermi level are averaged over about 0.1 eV, so beside a steep edge they take in its tail.", "The rest of the states lies in shells that aren't named, such as most elements' outer s, or in no orbital, as between the atoms. Most metals' empty p shells aren't projected on, so their neighbours' counts and shares take in part of that weight.", "The d shell of Y is wide enough to take in part of the neighbours' states, so its weight in the filled states and at the Fermi level can be too high.", "The remaining notes are on the crystal's structure and ground state.", "r²SCAN puts the magnetic metals Cr, Fe and Co too low in energy beside many of their compounds, so one that has been made can seem unstable, most of all where that element is among its competing phases.", "r²SCAN can give a metal moments that are too large, or that the real one lacks, and can choose the wrong order."], "values": {"filled_shells": {"Y 4d": {"electrons_per_atom": 2.1, "centre_eV": -1.9, "lower_mark_eV": -3.6, "upper_mark_eV": -0.4}, "Nb 4d": {"electrons_per_atom": 4.5, "centre_eV": -1.9, "lower_mark_eV": -3.4, "upper_mark_eV": -0.4}, "Co 3d": {"electrons_per_atom": 7.9, "centre_eV": -2.04, "lower_mark_eV": -3.1, "upper_mark_eV": -0.9}}, "states_at_the_fermi_level_per_eV_per_atom": 0.75, "mean_states_per_eV_per_atom_in_ranges_from_the_fermi_level": {"−1.5 to 0 eV": 1.14, "−0.3 to 0 eV": 0.71, "0 to 0.3 eV": 0.83, "0 to 1.5 eV": 1.09}, "shares_at_the_fermi_level_percent": {"Y 4d": 33, "Co 3d": 30, "Nb 4d": 24, "the rest": 13}, "states_at_the_fermi_level_per_eV_per_atom_of_its_element": {"Y 4d": 0.62, "Nb 4d": 0.89, "Co 3d": 0.56}}, "structure": {"cell": {"a": 3.91, "b": 5.41, "c": 9.203}, "sites": [["Y", "4i", 0, 0, 0.2963], ["Nb", "2b", 0, 0.5, 0.5], ["Co", "4g", 0, 0.2822, 0]], "relaxed_in": "r²SCAN", "starting_structure": "a calculated one from the Alexandria database"}, "ground_state": {"method": "r²SCAN", "program": "our DFT code", "energy_above_hull_meV_per_atom": 64, "magnetic_order": "antiferromagnetic"}, "notes_on_the_results": {"notes": ["Within 1.5 eV of the Fermi level the density of states, per eV and atom and averaged over about 0.1 eV, is highest (1.88) at the lower end of that range. Within 1.5 eV of the Fermi level it is lowest (0.69) at −0.10 eV."]}, "run_times": {"this_property": ["Our DFT code, r²SCAN single point with density of states (10 atoms, 320 k-points, 1,764-point k-mesh for the density of states, spin-polarised): 60 s on 16 vCPUs (AMD EPYC)."]}}